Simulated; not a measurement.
{"formula": "Ti3TaNi2", "space_group": "P4/mmm", "property": "electric field gradients and quadrupole couplings", "method": {"name": "r²SCAN", "program": "our DFT code", "known_error": "In our tests on 74 crystals, 83 quadrupole couplings of various elements lay typically 10% from the measured ones, and within 25% four times in five, though small ones can be far off."}, "notes": ["The gradients are for atoms at rest. Vzz is the tensor's principal value of largest size. A coupling is the size of eQVzz/h, for the isotope's tabulated quadrupole moment Q (Stone, IAEA, INDC(NDS)-0833, 2021). A site's number counts its element's sites in the structure's order.", "Spin–orbit coupling is left out, which can move the gradients at and beside Ta. In our tests it moved some heavy elements' by next to nothing, and Bi's in Bi₂Se₃ by over half.", "The gradient at Ni is less sure than the known error says. In our repeats of gradients over 0.3 × 10²¹ V/m² that passed our other checks, our DFT code's and VASP's sizes differed by over a quarter at 17 of 48 sites of Ni and 12 of 44 of Ir, against 4% of all others."], "caution": "Some of these results are doubtful; see the notes after them.", "structure": {"cell": {"a": 2.955, "c": 10.167}, "sites": [["Ti", "1a", 0, 0, 0], ["Ti", "2g", 0, 0, 0.3028], ["Ta", "1d", 0.5, 0.5, 0.5], ["Ni", "2h", 0.5, 0.5, 0.1469]], "relaxed_in": "r²SCAN", "starting_structure": "a calculated one from the Alexandria database"}, "values": {"sites": {"Ti1": {"Vzz_1e21_V_per_m2": 0.1, "asymmetry": 0.0, "Vzz_axis": "along c", "isotope": "49Ti", "quadrupole_coupling_size_MHz": 0.625, "highest_NQR_line_MHz": 0.134}, "Ti2": {"Vzz_1e21_V_per_m2": -0.17, "asymmetry": 0.0, "Vzz_axis": "along c", "isotope": "49Ti", "quadrupole_coupling_size_MHz": 1.01, "highest_NQR_line_MHz": 0.217}, "Ta": {"Vzz_1e21_V_per_m2": 1.67, "asymmetry": 0.0, "isotope": "181Ta", "quadrupole_coupling_size_MHz": 128, "highest_NQR_line_MHz": 27.4}, "Ni": {"Vzz_1e21_V_per_m2": -1.61, "asymmetry": 0.0, "isotope": "61Ni", "quadrupole_coupling_size_MHz": 6.29, "highest_NQR_line_MHz": 3.14}}}, "ground_state": {"method": "r²SCAN", "program": "our DFT code", "energy_above_hull_meV_per_atom": 60, "magnetic_order": "none"}, "notes_on_the_results": {"notes": ["At Ti1, a coarser mesh of k-points changes the gradient by 14%.", "At Ti2, a coarser mesh of k-points changes the gradient by 11%.", "At Ta and Ni, a coarser mesh of k-points may change the gradient by up to a quarter, or by 0.04 × 10²¹ V/m² where it is small."]}, "run_times": {"this_property": ["Our DFT code, r²SCAN single point with electric field gradients (6 atoms, 4,410 k-points): 14 s on 16 vCPUs (AMD EPYC).", "Our DFT code, r²SCAN single point with electric field gradients (6 atoms, 2,048 k-points): 26 s on 4 vCPUs (Intel Xeon).", "Together these used 5.5 vCPU-minutes."]}}